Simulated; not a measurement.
{"formula": "AgZn2GaSe4", "space_group": "I-42m", "property": "point defect", "of": {"defect": "Ag vacancy"}, "method": {"name": "DD-RSH-CAM supercell at one k-point, with the atoms held where r²SCAN left them after a search in PBEsol, and corrected for its size", "program": "VASP 6.6.1, with our DFT code for the band gap and the permittivities, and pydefect 0.10.1 for the correction", "known_error": "This sort of defect wasn't checked systematically, but donors' levels deeper than 0.1 eV were 0.4 eV from measured ones on average, and anion vacancies' 0.2 eV."}, "notes": ["Charges from +1 to −1 were calculated, in a supercell of 48 atoms whose images lie 10.8 Å apart. There, at one mean-value k-point, away from Γ, VASP relaxed eight defect structures with PBEsol, and then, with r²SCAN, the best at each charge that the defect held. A relaxation stops, often at its first step in the second functional, once it is predicted to gain under 4 meV more in the first or 8 meV in the second, and that gain is counted. One that runs out of steps may have up to 50 meV left. The size correction (after Kumagai and Oba) uses a static permittivity of 10.0 to 10.1 by axis.", "Only the nearest neighbours are listed, so longer bonds may be left out.", "The remaining notes are on the crystal's structure and ground state.", "r²SCAN puts Cu's and Ag's filled d levels too high, so such a compound's gap is typically 0.6 to 1.1 eV too narrow, and can close."], "caution": "Some of these results are doubtful; see the notes after them.", "structure": {"cell": {"a": 5.823, "c": 11.212}, "sites": [["Ag", "2a", 0, 0, 0], ["Zn", "4d", 0, 0.5, 0.25], ["Ga", "2b", 0, 0, 0.5], ["Se", "8i", 0.2346, 0.2346, 0.3707]], "relaxed_in": "r²SCAN", "starting_structure": "a calculated one from the Materials Project"}, "values": {"host_band_gap_eV": 2.38, "stable_charges": [1, -1], "further_charges_may_be_stable": true, "transition_levels": [{"charges": "+1/-1", "above_valence_band_eV": 0.38, "below_conduction_band_eV": 2.0}]}, "ground_state": {"method": "r²SCAN", "program": "our DFT code", "energy_above_hull_meV_per_atom": 9, "magnetic_order": "none"}, "notes_on_the_results": {"notes": ["VASP then ran DD-RSH-CAM on three of the defect's structures and on the perfect cell, with the atoms held. Those are the states that were stable in r²SCAN or might become so, and the hybrid hasn't tested any other charge. The valence-band top is the perfect cell's highest level, moved by r²SCAN's step from its k-point to the true top, and the gap of 2.4 eV is DD-RSH-CAM's by our DFT code. DD-RSH-CAM's share of exact exchange falls from 100% at short range to 14% at long range, which is the inverse of the crystal's electronic permittivity, and is half way between at 0.4 Å.", "As the Fermi level rises through the gap, the defect's charge goes from +1 to −1. (+1/−1) lies 0.38 eV above the valence-band top and 2.00 eV below the conduction-band bottom. It takes more than one electron at once (negative U), and there the charge 0 lies 0.32 eV higher by a hydrogen-like estimate.", "Counting from the valence-band top, the study from r²SCAN's energies, in HSE06's gap of 1.8 eV, has (0/−1) shallow, about 0.064 eV from the valence-band top by a hydrogen-like model.", "At a charge of −1, its 4 nearest Se (at first 2.62 Å away) move about 0.2 Å inwards. At a charge of +1, one Se atom nearby moves 1.0 Å towards the site, and then has 1 Se at 2.41 Å, 1 Ga at 2.50 Å and 1 Zn at 2.55 Å, while one other Se atom moves 0.9 Å towards the site.", "In DD-RSH-CAM some of the charge is in a band at a charge of 0, so that state is left out.", "A charge of 0 came out stable in r²SCAN, and here its energy is only an estimate, so the level that skips it may be false.", "The remaining notes are on the crystal's structure and ground state.", "Learned potentials relaxed some other structures of this formula and put them higher, and DFT didn't calculate them, so one may still be lower."]}, "run_times": {"this_property": ["Our DFT code, r²SCAN DFPT permittivity and Born charges with their ground state (8 atoms, 147 k-points, 8×8×8 k-mesh for the density and further k-points of its own for the field's response): 54 s on 16 vCPUs (AMD EPYC).", "Our DFT code, RPA@r²SCAN dielectric matrix at one q-point with its ground state (8 atoms, 4 k-points, 793 empty bands, 150 eV screening cutoff): 17 s on 16 vCPUs (AMD EPYC).", "Our DFT code, DD-RSH-CAM single point (8 atoms, 75 k-points): 33 s on 16 vCPUs (AMD EPYC).", "Our DFT code, r²SCAN single point (8 atoms, 75 k-points): 5 s on 4 vCPUs (Intel Xeon 6975P-C).", "Our DFT code, HSE06 single point (8 atoms, 75 k-points): 35 s on 16 vCPUs (AMD EPYC).", "Our DFT code, r²SCAN single point with band energies (8 atoms, 5×5×5 k-mesh, bands at 4 k-points): 9 s on 4 vCPUs (AMD EPYC).", "Our DFT code, r²SCAN DFPT Γ-point phonons, permittivity and Born charges with their ground state (8 atoms, 147 k-points, 8×8×8 k-mesh for the density and further k-points of its own for the field's response): 74 s on 16 vCPUs (AMD EPYC).", "pydefect, finite-size charge corrections, 9 runs: 2 to 3 s each on 4 vCPUs, summing to 19 s.", "Its runs, timed or not, include those on the perfect crystal, and the semilocal search for the defect's structures."]}}